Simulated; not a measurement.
{"about": "The threshold displacement energy is the least kinetic energy that one atom of a crystal has to be given for a defect to be left behind. It decides which ions and electrons damage the crystal in plasma etching, ion implantation and electron microscopy, and it depends strongly on the direction of the kick.", "case": "N, bonded to 4 Al, in AlN (wurtzite structure), kicked in one direction (random direction 4, along [−1 0.57 0.43 0.55], 33° from pointing at a bonded neighbour)", "series": ["Displacing N, bonded to 4 Al, in AlN (wurtzite structure), as the kick's direction (indexed in hexagonal axes) changes", "Displacing an atom X, bonded to 4 A, in crystals AX of the wurtzite structure, with the kick's direction fixed (random direction 4, along [−1 0.57 0.43 0.55], 33° from pointing at a bonded neighbour), as the crystal changes"], "method": "Born–Oppenheimer molecular dynamics in r²SCAN, in VASP (plane waves to 400 eV, the PAW files Al_GW, N_GW_new, the Γ point alone, no spin, and Gaussian smearing of 0.1 eV), in a cell of 192 atoms at the lattice constants of r²SCAN. One atom of the relaxed crystal is given the kick, and our own velocity Verlet integrator moves the atoms on VASP's forces. Friction on the half of the atoms that lie farthest from the kick stands in for the rest of the crystal. A trajectory ends once every atom is back on a site of its own element, though not necessarily its first one, or once the damage has stopped changing. What is left is then relaxed, and counts as damage if an atom is still out of place and the cell lies over 0.5 eV above the perfect one. The kick is raised in strides of 20%, or more while no atom gets far, and the first stride that leaves damage is halved. Where an atom first went over 1.8 bonds and came back, at under two thirds of the threshold, the kicks 9.5% on either side are tried too.", "limits": "The nuclei are classical and start at rest, with no thermal or zero-point motion, which would blur the threshold. The electrons stay in their lowest state without spin, so excited states and doping play no part. The cell as a whole is neutral, though a vacancy and an interstitial in it can take opposite charges. Damage counts as lasting if it's still there at the end, however small the barrier to its healing, so much of it may not survive at room temperature. A stronger kick doesn't always leave more damage, and a narrow window of damage can be missed between the kicks that were tried, or below them.", "tests_of_the_method": "The cell's size, the friction and the rules for ending a trajectory were tested without DFT, on 180 thresholds in eight classical models of Si, diamond, SiC, GaN, CdTe, quartz and MgO, against longer runs in cells of about 4,000 atoms with no friction, and with the damage relaxed in both. Of the thresholds for any damage, 60% were the same and 86% within 20%, but 8% differed by over a factor of 1.5, and those for a vacancy and an interstitial did about as well. In the same models a search in steps of 9.5% found a lower window of damage in a tenth of the cases, a median 30% lower. The PAW files' errors at short range are from two free atoms' energy in r²SCAN, in VASP at 400 eV, less that with all electrons, in PySCF. Of 24 relaxed vacancy–interstitial pairs that were drawn at random (in Al2O3, AlN, GaAs, Ge, MgO, Si3N4, SiC, SiGe, SiO2), and run for 0.5 ps at about 250 K, 24 lasted. ", "lab_check": "In tetrahedral semiconductors this method passed its check against measurements. It sets r²SCAN's least threshold for a vacancy and an interstitial, over 10 to 16 directions, against one study's least threshold for each atom, as measured by irradiation with electrons: Si in Si, 10.4 against 12.9 eV (−19%, Loferski and Rappaport, Phys. Rev. 111, 432 (1958)); Ge in Ge, 9.52 against 14.5 eV (−34%, Loferski and Rappaport, Phys. Rev. 111, 432 (1958)); C in diamond, 31.1 against 35 eV (−11%, Phys. Rev. B 14, 3690 (1976)); C in SiC (3C), 18 against 21 eV (−14%, Limoge, C. R. Physique 9, 370 (2008)); As in GaAs, 10.4 against 10 eV (+4%, Barry et al., IEEE Trans. Nucl. Sci. 37, 1726 (1990)); P in InP, 10.4 against 8 eV (+30%, Massarani and Bourgoin, Phys. Rev. B 34, 2470 (1986)); Ga in GaN, 23.7 against 19 eV (+25%, IEEE Trans. Nucl. Sci. (2002)). The median error is 19%, against a pass mark of 25%. Of the 13 pairs whose measured values differ by a factor of 1.5 or more, 11 are in the right order, against a mark of 80%, and the error in their log ratios is 32% of those ratios' size, against a mark of 50%. Our rule for an empty site was changed after InP's first results had been seen. That is 7 of the 14 atoms that were planned, and the rest were left out for their cost and their little use in chips. Indium in InP wasn't among them, as its two measurements disagree (3 to 4 eV, and 6.7), but our 10.4 eV is at least 55% over both, and with 6.7 the pairs' order would just miss its mark. Our damage may be among any element and has to last only a picosecond or less, whereas a measurement is put down to one element, and sees only defects that last far longer.", "crystal_in_r²SCAN": {"name": "AlN (wurtzite structure)", "axes_in_which_directions_are_indexed_Å": {"a": [3.103, 0.0, 0.0], "b": [-1.552, 2.687, 0.0], "c": [0.0, 0.0, 4.976]}, "volume_per_atom_Å³": 10.37, "masses_Da": {"Al": 26.98, "N": 14.01}, "shortest_distance_between_the_supercell's_images_Å": 13.6, "the_struck_atom's_bonds_Å": {"Al": [1.89, 1.89, 1.89, 1.9]}, "the_struck_atom's_Bader_charge": -2.4, "mean_Bader_charges": {"Al": 2.4, "N": -2.4}}, "direction": {"name": "random direction 4, along [−1 0.57 0.43 0.55], 33° from pointing at a bonded neighbour", "unit_vector": [-0.86, 0.069, 0.506], "atoms_near_its_line": [{"element": "Al", "ahead_Å": 0.42, "aside_Å": 1.84}, {"element": "Al", "ahead_Å": 1.57, "aside_Å": 1.04}, {"element": "N", "ahead_Å": 2.53, "aside_Å": 1.73}, {"element": "N", "ahead_Å": 2.67, "aside_Å": 1.59}, {"element": "N", "ahead_Å": 4.05, "aside_Å": 1.62}, {"element": "Al", "ahead_Å": 4.23, "aside_Å": 1.12}]}, "threshold_displacement_energy_in_r²SCAN": {"for_any_lasting_damage": {"eV": 19.7, "between_eV": [18.8, 20.6]}, "for_a_vacancy_and_an_interstitial": {"eV": 19.7, "between_eV": [18.8, 20.6]}, "about": "Each is the middle of the two kicks that it lies between. The second needs an empty site: one that is left over when as many sites as possible are each given an atom of their own, within 0.8 of their shortest bond, or 0.65 for an atom of another element that has a nearer site. The second is usually sought up to three times the first, or 153 eV. The first also counts switched bonds and swapped atoms, if they cost over 0.5 eV. Either counts damage among any of the crystal's elements, and not only the struck one."}, "kicks_tried_in_r²SCAN": [{"kick_eV": 11.9, "outcome": "no damage: the crystal healed", "farthest_move_of_the_struck_atom_Å": 1.2, "most_kinetic_energy_of_another_atom_eV": 2.6, "fs": 65, "steps": 34, "drift_in_energy_as_percent_of_the_kick": 1.1}, {"kick_eV": 17.2, "outcome": "no damage: the crystal healed", "farthest_move_of_the_struck_atom_Å": 1.77, "most_kinetic_energy_of_another_atom_eV": 3.5, "fs": 74, "steps": 39, "drift_in_energy_as_percent_of_the_kick": 0.8}, {"kick_eV": 18.8, "outcome": "no damage: the crystal healed", "farthest_move_of_the_struck_atom_Å": 2.06, "most_kinetic_energy_of_another_atom_eV": 3.7, "fs": 75, "steps": 44, "drift_in_energy_as_percent_of_the_kick": 0.7}, {"kick_eV": 20.6, "outcome": "damage (empty sites: 1 N; atoms between sites or sharing one: 2 N)", "farthest_move_of_the_struck_atom_Å": 4.64, "most_kinetic_energy_of_another_atom_eV": 3.9, "stored_energy_eV": 9.58, "fs": 292, "steps": 98, "drift_in_energy_as_percent_of_the_kick": 1.7}], "course_of_the_weakest_damaging_kick_in_r²SCAN": {"kick_eV": 20.6, "columns": ["fs", "the struck atom's distance from its site, Å", "its kinetic energy, eV", "the cell's potential energy, eV"], "rows": [[2.71, 0.45, 17.97, 2.6], [3.42, 0.56, 16.34, 4.19], [5.84, 0.88, 10.29, 9.24], [7.79, 1.08, 8.55, 9.01], [12.09, 1.44, 6.16, 9.96], [17.88, 1.83, 2.64, 13.6], [26.38, 2.25, 1.17, 15.64], [39.42, 2.53, 0.61, 16.29], [60.47, 2.9, 0.47, 17.48], [88.54, 3.31, 0.13, 14.65], [130.65, 4.12, 0.57, 14.16], [197.31, 4.51, 0.32, 13.97], [292.05, 4.41, 0.04, 12.79]], "highest_potential_energy": {"eV": 17.62, "as_percent_of_the_kick": 86, "fs": 57.0, "the_struck_atom's_distance_from_its_site_Å": 2.82}, "most_kinetic_energy_of_another_atom": {"element": "Al", "eV": 3.92, "fs": 11.0}, "closest_approaches_Å": {"Al–Al": 2.46, "Al–N": 1.35, "N–N": 1.41}, "error_of_the_PAW_files_for_two_free_atoms_that_close_as_percent_of_the_kick": {"Al–N": 0.2, "N–N": 0.1}}, "what_it_leaves_in_r²SCAN": {"kick_eV": 20.6, "the_struck_atom_ends": "sharing a site of N with an atom of N, 4.4 Å from its start", "empty_sites": [{"element": "N", "from_the_struck_atom's_site_Å": 0.0}], "atoms_out_of_place": 2, "those_atoms": [{"atom": "the struck N (number 2)", "moved_Å": 4.44, "nearest_site": "N", "from_that_site_Å": 0.67, "from_the_nearest_empty_site_or_its_periodic_image_Å": 4.44, "shares_that_site_with_number": 187, "neighbours_Å": [["N", 1.5], ["Al", 1.8], ["Al", 1.86], ["Al", 1.86]]}, {"atom": "another N (number 187)", "moved_Å": 0.9, "nearest_site": "N", "from_that_site_Å": 0.9, "from_the_nearest_empty_site_or_its_periodic_image_Å": 4.77, "shares_that_site_with_number": 2, "neighbours_Å": [["N", 1.5], ["Al", 1.75], ["Al", 1.99], ["Al", 2.01], ["Al", 2.04]]}], "atoms_that_took_a_like_atom's_site": 0, "stored_energy_eV": 9.58, "stored_as_percent_of_the_kick": 47}, "energies_by_method": {"about": "Single points in VASP, without spin, on the r²SCAN structures from the kick of 20.6 eV, each less the perfect cell's energy in the same method. They show how far the methods agree on the energies behind the threshold, and aren't thresholds themselves.", "potential_energy_of_its_highest_frame": {"r²SCAN": {"eV": 17.62}, "PBEsol": {"eV": 16.2, "percent_over_r²SCAN": -8.1}, "RPBE": {"eV": 16.68, "percent_over_r²SCAN": -5.3}, "HSE06": {"eV": 17.43, "percent_over_r²SCAN": -1.1}, "with_other_settings": {"r²SCAN on four k-points": {"eV": 17.62, "percent_over_r²SCAN": 0.0}, "r²SCAN at 900 eV, with the PAW files Al_GW, N_h_GW": {"eV": 17.66, "percent_over_r²SCAN": 0.3}}, "the_methods_agree_on_its_sign": true}, "energy_stored_in_the_relaxed_damage": {"r²SCAN": {"eV": 9.58}, "PBEsol": {"eV": 8.81, "percent_over_r²SCAN": -8.1}, "RPBE": {"eV": 9.15, "percent_over_r²SCAN": -4.5}, "HSE06": {"eV": 9.32, "percent_over_r²SCAN": -2.7}, "with_other_settings": {"r²SCAN on four k-points": {"eV": 9.6, "percent_over_r²SCAN": 0.2}, "r²SCAN at 900 eV, with the PAW files Al_GW, N_h_GW": {"eV": 9.6, "percent_over_r²SCAN": 0.2}}, "the_methods_agree_on_its_sign": true}, "spin": "In r²SCAN, a start from parallel moments on the atoms around the damage finds no lower state with spin."}, "projectiles_from_r²SCAN's_threshold_for_any_damage": {"about": "The least energy with which each could hand a free atom of this element 19.7 eV, in one head-on collision. These aren't a real ion's thresholds: it loses energy on its way in and pushes on several atoms at once, but in a compound can hand on more by way of another element's atom.", "ions_eV": {"H": 78.6, "He": 28.5, "B": 20.0, "F": 20.2, "Ar": 25.6, "As": 37.1, "Xe": 56.5}, "electron_keV": 113.0}, "structures": {"about": "Lengths are in Å, positions are Cartesian, and atoms are counted from 0.", "primitive_cell": {"symbols": ["Al", "Al", "N", "N"], "cell": [[3.1032, 0.0, 0.0], [-1.5516, 2.6875, 0.0], [0.0, 0.0, 4.9755]], "positions": [[0.0, 1.7916, 4.9638], [1.5516, 0.8958, 2.4761], [0.0, 1.7916, 1.8864], [1.5516, 0.8958, 4.3742]]}, "struck_atom_of_the_primitive_cell": 2, "supercell_in_primitive_vectors": [[3, 3, -2], [-3, -3, -2], [1, 5, 0]], "struck_atom_of_the_supercell": {"number": 2, "starts_at": [-3.103, -3.583, -8.065]}, "supercell_after_the_kick_of_20.6_eV": {"symbols": ["Al", "Al", "N", "N", "Al", "Al", "N", "N", "Al", "Al", "N", "N", "Al", "Al", "N", "N", "Al", "Al", "N", "N", "Al", "Al", "N", "N", "Al", "Al", "N", "N", "Al", "Al", "N", "N", "Al", "Al", "N", "N", "Al", "Al", "N", "N", "Al", "Al", "N", "N", "Al", "Al", "N", "N", "Al", "Al", "N", "N", "Al", "Al", "N", "N", "Al", "Al", "N", "N", "Al", "Al", "N", "N", "Al", "Al", "N", "N", "Al", "Al", "N", "N", "Al", "Al", "N", "N", "Al", "Al", "N", "N", "Al", "Al", "N", "N", "Al", "Al", "N", "N", "Al", "Al", "N", "N", "Al", "Al", "N", "N", "Al", "Al", "N", "N", "Al", "Al", "N", "N", "Al", "Al", "N", "N", "Al", "Al", "N", "N", "Al", "Al", "N", "N", "Al", "Al", "N", "N", "Al", "Al", "N", "N", "Al", "Al", "N", "N", "Al", "Al", "N", "N", "Al", "Al", "N", "N", "Al", "Al", "N", "N", "Al", "Al", "N", "N", "Al", "Al", "N", "N", "Al", "Al", "N", "N", "Al", "Al", "N", "N", "Al", "Al", "N", "N", "Al", "Al", "N", "N", "Al", "Al", "N", "N", "Al", "Al", "N", "N", "Al", "Al", "N", "N", "Al", "Al", "N", "N", "Al", "Al", "N", "N", "Al", "Al", "N", "N", "Al", "Al", "N", "N"], "cell": [[4.6548, 8.0624, -9.9511], [-4.6548, -8.0624, -9.9511], [-4.6548, 13.4373, 0.0]], "positions": [[-3.13, -3.55, -4.97], [-1.52, -4.49, -7.46], [-6.7, -2.07, -5.94], [-1.58, -4.46, -5.59], [-4.4, -0.75, -4.82], [-3.1, -1.73, -7.45], [-4.66, -0.91, -8.07], [-3.03, -1.77, -5.58], [-6.19, 1.76, -4.98], [-4.65, 0.9, -7.47], [-6.21, 1.78, -8.07], [-4.6, 0.94, -5.58], [-7.75, 4.47, -4.99], [-6.21, 3.57, -7.47], [-7.75, 4.48, -8.06], [-6.21, 3.57, -5.57], [-1.54, -0.89, -9.97], [0.0, -1.79, -12.45], [-1.55, -0.9, -13.04], [0.0, -1.79, -10.55], [-1.48, -0.88, -4.98], [0.01, -1.78, -7.48], [-1.55, -0.9, -8.07], [0.03, -1.79, -5.59], [-1.54, -0.89, 0.01], [0.02, -1.8, -2.49], [-1.51, -0.89, -3.08], [0.01, -1.79, -0.59], [-3.1, 1.79, -9.96], [-1.55, 0.9, -12.45], [-3.12, 1.76, -13.03], [-1.55, 0.89, -10.55], [-3.07, 1.84, -4.99], [-1.55, 0.9, -7.47], [-3.1, 1.78, -8.07], [-1.54, 0.9, -5.58], [-3.1, 1.8, 0.01], [-1.55, 0.9, -2.49], [-3.08, 1.82, -3.09], [-1.55, 0.9, -0.59], [-4.66, 4.48, -5.0], [-3.1, 3.59, -7.49], [-4.66, 4.48, -8.06], [-3.09, 3.61, -5.59], [-4.65, 4.48, -0.01], [-3.11, 3.6, -2.51], [-4.66, 4.48, -3.11], [-3.11, 3.58, -0.63], [-6.22, 7.17, -5.0], [-4.65, 6.27, -7.49], [-6.22, 7.18, -8.07], [-4.67, 6.28, -5.59], [0.0, 1.79, -9.96], [1.55, 0.9, -12.45], [0.01, 1.79, -13.04], [1.55, 0.9, -10.56], [0.0, 1.8, -4.99], [1.55, 0.9, -7.47], [0.0, 1.79, -8.06], [1.53, 0.9, -5.57], [0.0, 1.78, -0.01], [1.54, 0.89, -2.49], [0.0, 1.79, -3.09], [1.55, 0.89, -0.59], [0.0, 1.8, 4.97], [1.55, 0.89, 2.48], [0.01, 1.8, 1.88], [1.55, 0.9, 4.37], [-1.55, 4.5, -10.01], [-0.01, 3.58, -12.43], [-1.57, 4.39, -12.99], [0.01, 3.58, -10.54], [-1.55, 4.49, -5.0], [0.0, 3.59, -7.48], [-1.55, 4.48, -8.09], [0.0, 3.59, -5.58], [-1.56, 4.46, -0.07], [0.0, 3.58, -2.53], [-1.55, 4.49, -3.09], [0.01, 3.58, -0.62], [-3.08, 7.15, -10.01], [-1.52, 6.29, -12.68], [-3.19, 7.19, -12.99], [-1.54, 6.27, -10.62], [-3.11, 7.17, -5.0], [-1.55, 6.27, -7.5], [-3.11, 7.17, -8.08], [-1.56, 6.27, -5.59], [-3.14, 7.18, -0.07], [-1.56, 6.28, -2.51], [-3.11, 7.17, -3.1], [-1.56, 6.27, -0.61], [-4.65, 9.86, -9.97], [-3.11, 8.95, -12.44], [-4.65, 9.86, -13.03], [-3.1, 8.97, -10.54], [-4.66, 9.86, -4.99], [-3.1, 8.95, -7.48], [-4.67, 9.86, -8.07], [-3.12, 8.95, -5.59], [-4.65, 9.85, -0.01], [-3.11, 8.96, -2.52], [-4.66, 9.86, -3.1], [-3.11, 8.97, -0.63], [1.56, 4.47, -9.94], [3.1, 3.58, -12.45], [1.55, 4.49, -13.03], [3.11, 3.58, -10.55], [1.56, 4.48, -4.99], [3.11, 3.58, -7.46], [1.56, 4.47, -8.05], [3.1, 3.58, -5.56], [1.55, 4.48, -0.11], [3.11, 3.58, -2.51], [1.56, 4.48, -3.08], [3.1, 3.59, -0.59], [-0.01, 7.16, -10.0], [1.61, 6.27, -12.38], [0.16, 7.25, -12.88], [1.59, 6.26, -10.5], [-0.01, 7.16, -5.0], [1.55, 6.27, -7.48], [0.0, 7.16, -8.08], [1.55, 6.27, -5.58], [-0.01, 7.17, -0.03], [1.55, 6.28, -2.52], [0.0, 7.16, -3.09], [1.55, 6.27, -0.6], [-1.55, 9.86, -9.95], [0.03, 9.01, -12.38], [-1.54, 9.85, -13.03], [0.0, 8.99, -10.5], [-1.55, 9.85, -5.0], [0.0, 8.95, -7.48], [-1.56, 9.86, -8.05], [-0.01, 8.93, -5.58], [-1.56, 9.85, -0.01], [-0.01, 8.95, -2.5], [-1.56, 9.85, -3.1], [0.0, 8.95, -0.6], [-3.1, 12.55, -9.97], [-1.55, 11.64, -12.45], [-3.1, 12.54, -13.04], [-1.55, 11.65, -10.55], [-3.08, 12.54, -4.99], [-1.54, 11.65, -7.47], [-3.1, 12.54, -8.07], [-1.55, 11.64, -5.58], [-3.1, 12.53, -0.01], [-1.55, 11.64, -2.5], [-3.1, 12.54, -3.09], [-1.55, 11.64, -0.6], [3.11, 7.16, -4.99], [4.66, 6.26, -7.46], [3.12, 7.17, -8.04], [4.66, 6.26, -5.57], [1.54, 9.82, -4.97], [3.1, 8.96, -7.46], [1.56, 9.86, -8.05], [3.11, 8.95, -5.57], [0.0, 12.54, -4.98], [1.55, 11.64, -7.44], [0.01, 12.55, -8.06], [1.52, 11.57, -5.55], [-0.01, 12.53, -0.01], [1.53, 11.62, -2.48], [-0.01, 12.53, -3.08], [1.54, 11.64, -0.58], [-1.55, 15.23, -9.96], [-0.01, 14.33, -12.47], [-1.56, 15.24, -13.06], [-0.02, 14.32, -10.59], [-1.58, 15.23, -4.97], [0.0, 14.34, -7.45], [-1.56, 15.23, -8.07], [-0.08, 14.34, -5.55], [-1.56, 15.22, -0.01], [-0.03, 14.32, -2.48], [-1.58, 15.23, -3.07], [-0.02, 14.32, -0.58], [3.07, 12.54, -4.95], [4.59, 11.63, -7.47], [3.11, 12.49, -8.17], [4.65, 11.67, -5.6], [1.53, 15.2, -4.95], [3.04, 14.31, -7.66], [1.5, 15.25, -8.16], [3.4, 14.49, -4.74], [0.02, 17.9, -4.99], [1.55, 17.0, -7.48], [0.0, 17.92, -8.06], [1.56, 16.99, -5.58]]}}, "run_times": ["r²SCAN relaxation of the crystal's own cell in VASP (4 atoms): 152 s on 16 vCPUs (AMD EPYC).", "r²SCAN relaxation in VASP (192 atoms): 299 s on 32 vCPUs (Intel Xeon).", "a leg of a r²SCAN trajectory in VASP, 5 runs (192 atoms): 1,921 to 3,661 s each on 32 vCPUs (AMD EPYC, Intel Xeon).", "r²SCAN relaxation after a trajectory, in VASP (192 atoms): 1,001 s on 32 vCPUs (Intel Xeon).", "single points in VASP (r²SCAN, PBEsol, RPBE), 3 runs (192 atoms): 182 to 343 s each on 32 vCPUs (AMD EPYC, Intel Xeon).", "single point in VASP (r²SCAN), 7 runs (192 atoms): 187 to 421 s each on 32 vCPUs (AMD EPYC, Intel Xeon).", "single points in VASP (r²SCAN, HSE06), 3 runs (192 atoms): 705 to 1,100 s each on 32 vCPUs (AMD EPYC).", "r²SCAN single point in VASP, with Bader's charges by critic2 (192 atoms): 220 s on 32 vCPUs (AMD EPYC)."]}